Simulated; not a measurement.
{"formula": "Ba5Sr7", "space_group": "C2/m", "property": "Bader charges", "method": {"name": "r²SCAN, with Bader's analysis of the density", "program": "our DFT code", "known_error": "In our tests on over 100 crystals, our DFT code's and VASP's mean charges of an element differed by 0.01 e in the median, and by about 0.3 e at most, in perchlorates, where our DFT code's match a calculation with all the electrons."}, "notes": ["Sites are numbered by element in the order of the structure's list, and are given only where an element's atoms differ by 0.05 e or more.", "A Bader charge is not an oxidation state: in a salt it's usually smaller, and in an alloy it also counts how the atoms share the space.", "Our own script averages the atoms' charges, and gives any maximum of the density on a bond between two like atoms of a non-metal or metalloid to those atoms.", "Electrons between the atoms, as in an electride, count as an atom's unless the density has a maximum there."], "caution": "The crystal's structure or ground state is in some doubt; see the notes after the results.", "structure": {"cell": {"a": 14.671, "b": 6.969, "c": 14.751, "beta": 109.27}, "sites": [["Ba", "2a", 0, 0, 0], ["Ba", "4i", 0.1644, 0, 0.4974], ["Ba", "4i", 0.2498, 0, 0.2475], ["Sr", "2d", 0, 0.5, 0.5], ["Sr", "4i", 0.085, 0, 0.7523], ["Sr", "4i", 0.3331, 0, 0.9988], ["Sr", "4i", 0.4201, 0, 0.7509]], "relaxed_in": "r²SCAN", "starting_structure": "a calculated one from the Alexandria database"}, "values": {"mean_charges_e": {"Ba": 0.27, "Sr": -0.19}, "charges_of_unlike_sites_e": {"Sr1": -0.33, "Sr2": -0.3, "Sr3": -0.17, "Sr4": -0.05}, "mean_basin_volumes_Å3": {"Ba": 55.5, "Sr": 62.1}}, "ground_state": {"method": "r²SCAN", "program": "our DFT code", "energy_above_hull_meV_per_atom": 26, "magnetic_order": "none", "kind_of_order_is_decided_in_this_method": false}, "notes_on_the_results": {"notes": ["The remaining notes are on the crystal's structure and ground state.", "A rougher run with a net moment of 2 μB held in the primitive cell lay 18.5 meV per atom lower, so a state with moments probably lies lower.", "In the search of magnetic orders, one start lost its moments as it relaxed, and ended about 27 meV per atom below the ground state that is given, in another structure. So the crystal has a lower form."]}, "run_times": {"this_property": ["Our DFT code, r²SCAN single point with Bader charges (12 atoms, 144 k-points): 32 s on 16 vCPUs (AMD EPYC)."]}}